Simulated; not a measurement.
{"series": "on hydroxylated monoclinic HfO₂(001), with 7.6 bridging OH per nm²: first TiL₄ binds at O–H and loses L as HL; and in this step the grafted group loses L as HL to another O–H", "what_changes": "the ligand L", "about": "These values are gathered from the members' own records, and the series may have further members that aren't given here. A pair of members is compared in the methods that have both. The methods disagree on it if two put it in opposite orders, each by more than any stated margin, and it's otherwise too close to tell if one is within that margin. Signs are counted likewise. A percentage is null where the mean size is within the margin. Agreement between methods doesn't show that they're right.", "quantities": [{"quantity": "the largest rise on the whole way from the reactants to the products, any desorption included, in eV", "methods_and_checks": ["Plane-wave PAW DFT on slabs in VASP 6.6.1, with no zero-point terms. A learned potential proposed the structures, r²SCAN+rVV10 converged them, and any other method is a single point on those. This sort of step missed our check against measurements. Against 4 measured apparent activation energies, of silanes with silica's OH and of water with Al–CH₃, with zero-point terms added, r²SCAN+rVV10 was off by 0.27 eV on average (31% of their mean size), and too low in 2. On the same structures the error was 0.26 eV (30%) in HSE06-D3(BJ), 0.28 eV (33%) in rev-vdW-DF2, 0.48 eV (56%) in RPBE. Of 5 differences over 0.3 eV between those cases, r²SCAN+rVV10 had the right sign in 3, and was off by 0.45 eV (55%) on average. One reference was measured in supercritical CO₂, and one is our slope through two measured rates. No barrier of a metal precursor, or on a nitride, was checked. As a rough test of energies, one molecule's ligand exchanges in r²SCAN+rVV10 released this share of a whole cycle's measured heat, which includes the film's condensation: 72% for Al₂O₃. These checks, and any counts of repeated searches, are from calculations in our DFT code, another code. On our DFT code's structures for 81 cases, VASP's barriers and energies differed from that code's by a mean 0.016 eV in r²SCAN+rVV10 (1.4% of their mean size), by 0.009 eV or less in HSE06-D3(BJ) and RPBE (under 1%), and by 0.031 eV in rev-vdW-DF2 (3%). In the 38 quickest of 64 cases that were repeated whole, r²SCAN+rVV10's values differed by a median 0.013 eV (1%). But three of those searches ended with another path or site, and had values up to fourfold, or 1.5 eV, apart. RPBE has no dispersion term, so can put a state that dispersion binds, as it does a large adsorbed molecule, far too high. The methods' agreement is therefore also counted without it."], "members": [{"member": "Cl", "note": "No saddle was found. Its own record lists a doubt. Its largest rise ends at a product far above its lowest.", "r²SCAN+rVV10": 2.18, "HSE06-D3(BJ)": 2.15, "rev-vdW-DF2": 1.97, "RPBE": 1.34}, {"member": "OiPr", "note": "Its own record lists a doubt. Its largest rise ends at a product far above its lowest.", "r²SCAN+rVV10": 1.72, "HSE06-D3(BJ)": 1.62, "rev-vdW-DF2": 1.54, "RPBE": 0.93}], "agreement": {"margin": 0.03, "all methods but RPBE": {"on_each_member's_sign": {"agree": 2, "disagree": 0}, "on_each_pair's_order": {"agree": 1, "disagree": 0}}, "all methods": {"on_each_member's_sign": {"agree": 2, "disagree": 0}, "on_each_pair's_order": {"agree": 1, "disagree": 0}}, "HSE06-D3(BJ) against r²SCAN+rVV10": {"on_each_member's_sign": {"agree": 2, "disagree": 0}, "on_each_pair's_order": {"agree": 1, "disagree": 0}, "mean_difference": -0.065, "mean_absolute_difference_as_percent_of_the_mean_size": 3.3, "mean_absolute_difference_in_changes_between_members_as_percent_of_their_mean_size": 15.2}, "rev-vdW-DF2 against r²SCAN+rVV10": {"on_each_member's_sign": {"agree": 2, "disagree": 0}, "on_each_pair's_order": {"agree": 1, "disagree": 0}, "mean_difference": -0.195, "mean_absolute_difference_as_percent_of_the_mean_size": 10.0, "mean_absolute_difference_in_changes_between_members_as_percent_of_their_mean_size": 6.5}, "RPBE against r²SCAN+rVV10": {"on_each_member's_sign": {"agree": 2, "disagree": 0}, "on_each_pair's_order": {"agree": 1, "disagree": 0}, "mean_difference": -0.815, "mean_absolute_difference_as_percent_of_the_mean_size": 41.8, "mean_absolute_difference_in_changes_between_members_as_percent_of_their_mean_size": 10.9}}}, {"quantity": "the reaction energy, in eV", "methods_and_checks": ["Plane-wave PAW DFT on slabs in VASP 6.6.1, with no zero-point terms. A learned potential proposed the structures, r²SCAN+rVV10 converged them, and any other method is a single point on those. This sort of step missed our check against measurements. Against 4 measured apparent activation energies, of silanes with silica's OH and of water with Al–CH₃, with zero-point terms added, r²SCAN+rVV10 was off by 0.27 eV on average (31% of their mean size), and too low in 2. On the same structures the error was 0.26 eV (30%) in HSE06-D3(BJ), 0.28 eV (33%) in rev-vdW-DF2, 0.48 eV (56%) in RPBE. Of 5 differences over 0.3 eV between those cases, r²SCAN+rVV10 had the right sign in 3, and was off by 0.45 eV (55%) on average. One reference was measured in supercritical CO₂, and one is our slope through two measured rates. No barrier of a metal precursor, or on a nitride, was checked. As a rough test of energies, one molecule's ligand exchanges in r²SCAN+rVV10 released this share of a whole cycle's measured heat, which includes the film's condensation: 72% for Al₂O₃. These checks, and any counts of repeated searches, are from calculations in our DFT code, another code. On our DFT code's structures for 81 cases, VASP's barriers and energies differed from that code's by a mean 0.016 eV in r²SCAN+rVV10 (1.4% of their mean size), by 0.009 eV or less in HSE06-D3(BJ) and RPBE (under 1%), and by 0.031 eV in rev-vdW-DF2 (3%). In the 38 quickest of 64 cases that were repeated whole, r²SCAN+rVV10's values differed by a median 0.013 eV (1%). But three of those searches ended with another path or site, and had values up to fourfold, or 1.5 eV, apart. RPBE has no dispersion term, so can put a state that dispersion binds, as it does a large adsorbed molecule, far too high. The methods' agreement is therefore also counted without it."], "members": [{"member": "Cl", "note": "Its own record lists a doubt. Its largest rise ends at a product far above its lowest.", "r²SCAN+rVV10": 0.92, "HSE06-D3(BJ)": 0.87, "rev-vdW-DF2": 0.79, "RPBE": 0.25}, {"member": "OiPr", "note": "Its own record lists a doubt. Its largest rise ends at a product far above its lowest.", "r²SCAN+rVV10": 1.11, "HSE06-D3(BJ)": 0.97, "rev-vdW-DF2": 0.97, "RPBE": -0.17}], "agreement": {"margin": 0.03, "all methods but RPBE": {"on_each_member's_sign": {"agree": 2, "disagree": 0}, "on_each_pair's_order": {"agree": 1, "disagree": 0}}, "all methods": {"on_each_member's_sign": {"agree": 1, "disagree": 1}, "on_each_pair's_order": {"agree": 0, "disagree": 1}}, "HSE06-D3(BJ) against r²SCAN+rVV10": {"on_each_member's_sign": {"agree": 2, "disagree": 0}, "on_each_pair's_order": {"agree": 1, "disagree": 0}, "mean_difference": -0.095, "mean_absolute_difference_as_percent_of_the_mean_size": 9.4, "mean_absolute_difference_in_changes_between_members_as_percent_of_their_mean_size": 47.4}, "rev-vdW-DF2 against r²SCAN+rVV10": {"on_each_member's_sign": {"agree": 2, "disagree": 0}, "on_each_pair's_order": {"agree": 1, "disagree": 0}, "mean_difference": -0.135, "mean_absolute_difference_as_percent_of_the_mean_size": 13.3, "mean_absolute_difference_in_changes_between_members_as_percent_of_their_mean_size": 5.3}, "RPBE against r²SCAN+rVV10": {"on_each_member's_sign": {"agree": 1, "disagree": 1}, "on_each_pair's_order": {"agree": 0, "disagree": 1}, "mean_difference": -0.975, "mean_absolute_difference_as_percent_of_the_mean_size": 96.1, "mean_absolute_difference_in_changes_between_members_as_percent_of_their_mean_size": 321.1}}}]}